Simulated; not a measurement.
{"formula": "Ta4InC2As", "space_group": "P-6m2", "property": "orbital make-up of the electronic states", "method": {"name": "r²SCAN, with Löwdin's projections of the states", "program": "our DFT code", "known_error": "In our tests on 61 crystals, our DFT code and VASP agreed within 0.05 eV on a centre and 1 point on a share nine times in ten, but another choice of orbitals often changes a share by 10 to 60% of itself, and typically moves a centre by 0.1 eV, or by 0.3 for an early metal's d and 0.7 for a metal's p."}, "notes": ["Our DFT code projects the states on free atoms' orbitals, made orthogonal by Löwdin's method, and our own script averages over energy, so counts and shares are approximate.", "A shell's centre is the mean energy of the middle 80% of its filled states, over all its element's atoms, and its marks are the means around their 10% and 90% points. Its count includes its share of the bonds, so a formally empty shell has one too.", "Energies are from the Fermi level, and states are counted down to −17 eV. A shell may have gaps between its marks, so its centre is a mean and needn't be a level. Weight in a distant band can pull a mark far out, and the centre too.", "Densities of states are of both spins, and are converged to about 5%, except beside narrow peaks and in dips. Those at the Fermi level are averaged over about 0.1 eV, so beside a steep edge they take in its tail.", "The rest of the states lies in shells that aren't named, such as most elements' outer s, or in no orbital, as between the atoms. Most metals' empty p shells aren't projected on, so their neighbours' counts and shares take in part of that weight.", "These states are calculated without spin–orbit coupling, which would split In 5p and Ta 5d."], "values": {"filled_shells": {"Ta 5d": {"electrons_per_atom": 4.0, "centre_eV": -3.81, "lower_mark_eV": null, "upper_mark_eV": -0.8}, "In 5s": {"electrons_per_atom": 1.1, "centre_eV": -6.3, "lower_mark_eV": -9.1, "upper_mark_eV": -3.2}, "In 5p": {"electrons_per_atom": 2.2, "centre_eV": -3.58, "lower_mark_eV": -7.8, "upper_mark_eV": -1.4}, "C 2p": {"electrons_per_atom": 3.3, "centre_eV": -5.34, "lower_mark_eV": -7.2, "upper_mark_eV": -3.7}, "As 4s": {"electrons_per_atom": 1.5, "centre_eV": -12.42, "lower_mark_eV": -14.0, "upper_mark_eV": -8.6}, "As 4p": {"electrons_per_atom": 3.6, "centre_eV": -4.52, "lower_mark_eV": -7.4, "upper_mark_eV": -1.7}}, "states_at_the_fermi_level_per_eV_per_atom": 0.39, "mean_states_per_eV_per_atom_in_ranges_from_the_fermi_level": {"−1.5 to 0 eV": 0.29, "−0.3 to 0 eV": 0.37, "0 to 0.3 eV": 0.36, "0 to 1.5 eV": 0.44}, "shares_at_the_fermi_level_percent": {"Ta 5d": 81, "In 5p": 5, "C 2p": 5, "As 4p": 4, "In 5s": 1, "As 4s": 1, "the rest": 4}, "states_at_the_fermi_level_per_eV_per_atom_of_its_element": {"Ta 5d": 0.63, "In 5s": 0.026, "In 5p": 0.16, "C 2p": 0.076, "As 4s": 0.022, "As 4p": 0.12}}, "structure": {"cell": {"a": 3.249, "c": 13.042}, "sites": [["Ta", "2g", 0, 0, 0.3579], ["Ta", "2h", "1/3", "2/3", 0.1813], ["In", "1a", 0, 0, 0], ["C", "2i", "2/3", "1/3", 0.2672], ["As", "1d", "1/3", "2/3", 0.5]], "relaxed_in": "r²SCAN", "starting_structure": "a calculated one from the Open Quantum Materials Database"}, "ground_state": {"method": "r²SCAN", "program": "our DFT code", "energy_above_hull_meV_per_atom": 69, "magnetic_order": "none"}, "notes_on_the_results": {"notes": ["Part of Ta 5d lies far down, among the s bands, which pull its lower mark down to −9.2 eV, so that isn't given as a value.", "Within 1.5 eV of the Fermi level the density of states, per eV and atom and averaged over about 0.1 eV, is highest (0.56) at +0.95 eV. Within 1.5 eV of the Fermi level it is lowest (0.17) at −0.90 eV."]}, "run_times": {"this_property": ["Our DFT code, r²SCAN single point with density of states (8 atoms, 507 k-points, 2,645-point k-mesh for the density of states): 55 s on 4 vCPUs (Intel Xeon)."]}}